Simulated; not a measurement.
{"formula": "CaMn3Cl8", "space_group": "R-3m", "property": "magnetic ordering temperature, exchange couplings and magnons", "method": {"name": "r²SCAN+U+rVV10 (U = 1.7 eV on Mn) fit to collinear orders' energies, with a classical Monte Carlo", "program": "The DFT code and UppASD 6.0.2", "known_error": "On oxides and fluorides with a U it was mostly too low, and came within a quarter of the measured ordering temperature for 7 of 9 in our first test but only 1 of 11 in a second, where it gave 0.1 to 2 times the measured one, and it was far too high for a ferromagnetic iodide."}, "notes": ["These values belong to the calculated collinear order, which may well not be the real one, and another order would have others.", "The couplings are from the energies of collinear orders, with the relaxed crystal held. 14 runs were made, in cells of up to 24 atoms. The k-meshes have 24 to 50 points.", "The magnons are from linear spin-wave theory without anisotropy.", "The Curie–Weiss temperature is much rougher than an ordering temperature, and can have the wrong sign where couplings compete.", "A coupling's neighbours are the number of such pairs that an atom of its first site has, on average.", "With the same couplings, quantum spins S would have mean-field and Curie–Weiss temperatures (S + 1)/S times as large as these classical ones.", "With a U the couplings and magnons may still be too strong. Classical spins order too low, which can hide that in the temperature.", "The remaining notes are on the crystal's structure and ground state.", "In our tests on five chlorides and bromides, the gap in r²SCAN with a U was up to 1.5 eV too narrow.", "r²SCAN+U+rVV10 can choose the wrong magnetic order, or give one to a crystal that really has none."], "caution": "Some of these results are doubtful; see the notes after them.", "structure": {"cell": {"a": 7.57, "c": 17.396}, "sites": [["Ca", "3a", 0, 0, 0], ["Mn", "9e", 0.5, 0, 0], ["Cl", "6c", 0, 0, 0.2538], ["Cl", "18h", 0.1576, 0.8424, 0.5862]], "relaxed_in": "r²SCAN+U+rVV10 (U = 1.7 eV on Mn)", "starting_structure": "a calculated one from the Alexandria database"}, "values": {"neel_temperature_K": 6.3, "mean_field_temperature_K": 12, "curie_weiss_temperature_K": 8.8, "model_keeps_the_order": true, "magnon_bandwidth_meV": 2.3, "fastest_magnon_speed_km_per_s": 0.16, "slowest_magnon_speed_km_per_s": 0.11, "mean_spins_with_what_they_induce_μB": {"Mn": 5.0}, "chief_couplings": [{"pair": "Mn–Mn", "distance_Å": 3.78, "neighbours": 4, "spins": "parallel", "J_meV": 0.89}, {"pair": "Mn–Mn", "distance_Å": 7.26, "neighbours": 2, "spins": "opposed", "J_meV": -0.11}, {"pair": "Mn–Mn", "distance_Å": 7.26, "neighbours": 4, "spins": "opposed", "J_meV": -0.06}, {"pair": "Mn–Mn", "distance_Å": 7.57, "neighbours": 4, "spins": "parallel", "J_meV": -0.16}, {"pair": "Mn–Mn", "distance_Å": 7.57, "neighbours": 2, "spins": "parallel", "J_meV": -0.08}]}, "ground_state": {"method": "r²SCAN+U+rVV10", "program": "dft", "energy_above_hull_meV_per_atom": 20, "magnetic_order": "antiferromagnetic", "kind_of_order_is_decided_in_this_method": false}, "notes_on_the_results": {"notes": ["They are fitted to E = −Σ J e·e over pairs of unit vectors, so a positive J favours parallel spins. There are 7 couplings, out to 7.6 Å, which take in those of longer bonds. Of the couplings, 2 are too small to tell from none, and taken as none. The fit misses the energies by 0.03 meV per spin, where those energies span 2.8 meV per spin. So large a misfit could hide weak couplings that matter, so the results are rough.", "All of one atom's couplings add up to: Mn +3.22 meV. In such a sum each counts as positive where it favours this order. In the model, parallel spins lie 0.47 meV per spin above this order, with the structure held.", "In the model this order is stable against every small turn, so no spiral, canting or other order lies lower.", "The remaining notes are on the crystal's structure and ground state.", "The crystal's relaxation began in space group C2/m with 12 atoms in the primitive cell, and ended within 0.03 Å of the higher symmetry of space group R-3m.", "The magnetic order is undecided, since the lowest states are too close to rank with confidence.", "The gap depends on the order: in r²SCAN+U+rVV10 and on the same k-points, another state, with a net moment of 15.0 μB per formula unit, has a gap that is 0.19 eV narrower."]}, "run_times": {"this_property": ["r²SCAN+U+rVV10 single point, 12 runs (24 atoms, spin-polarised): from 8 s (25 k-points) to 28 s (24 k-points) on 16 vCPUs (Intel Xeon), summing to 3.7 min.", "r²SCAN+U+rVV10 single point, 2 runs (12 atoms, 50 k-points, spin-polarised): 19 to 29 s each on 4 vCPUs (Intel Xeon).", "UppASD, classical Heisenberg Monte Carlo temperature scan with the model's ground state and spin waves (6 spins and 48 couplings per cell, supercells of some thousands of spins): 19 s on 16 vCPUs (AMD EPYC).", "Together these used 68 vCPU-minutes."]}}